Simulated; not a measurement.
{"property": "capture of carriers at a defect's level", "host": "monoclinic HfO₂", "formula": "HfO2", "space_group": "P2_1/c", "defect": "Sc on a site of Hf next to Sn on a site of Hf", "symbol": "Sc_Hf–Sn_Hf", "level": "(+2/+1)", "series": ["Capture at the levels of Sc_Hf–Sn_Hf in monoclinic HfO₂", "Capture at the (+2/+1) level of Sc_Hf in monoclinic HfO₂, alone and with a neighbouring defect", "Capture at the (+2/+1) level of Sn_Hf in monoclinic HfO₂, alone and with a neighbouring defect"], "method": "Every value is calculated by DFT, and not measured, in our plane-wave PAW DFT code. Each is under its method's name: the screened hybrid HSE06; DD-r²SCAN, which is r²SCAN with a share of 1/ε∞ = 0.22 of unscreened exact exchange; the middle-range hybrid HISS; or plain r²SCAN, whose gap is too narrow. The cell has 144 sites, on r²SCAN's lattice, with one mean-value k-point and smooth cutoffs centred on 510 eV (HSE06 and HISS) and 540 eV (DD-r²SCAN and r²SCAN). Each charge's start came from a search of many sites, shapes and spins in r²SCAN and HSE06, on an earlier build. HSE06 relaxed those starts. To find two states that a downhill path joins, one charge's structure is then given the other charge and relaxed. Each method relaxed both states at those spins, and followed each along the line through the minima, with closed shells kept unpolarised. Lower electronic states were searched for at both minima's structures, and not at the other points. The points take a looser SCF tolerance than the default, which moved a test's energy by under 0.2 meV. Where the carrier leaves its orbital on the defect, the difference of the two curves is extended as a straight line. Levels have Kumagai and Oba's correction (Phys. Rev. B 89, 195205), and count from that method's own band edges. The ions beyond the cell are added, as a second vibration that a point charge displaces, to the relaxation energies, Huang–Rhys factors, light, barriers and cross-sections. Cross-sections follow Alkauskas, Yan and Van de Walle (Phys. Rev. B 90, 075202), on each method's anharmonic curves. All take HSE06's electron–phonon coupling with the bands within 26 meV of the edge, uncorrected for the cell's charge, and a point charge's Sommerfeld factor at HSE06's harmonic mean mass. That analysis is by our own code. There is no spin–orbit coupling, dispersion term, vibrational entropy or narrowing of the gap by vibrations.", "lab_check": {"result": "This kind missed most of the marks that were set before it was compared with measurements. Only its levels passed. The figures are HSE06's, mostly for Si, Ge and GaN, and no gate oxide or silicon nitride was checked.", "levels": "Passed in HSE06 and DD-r²SCAN, and missed in the other two. 55 of 57 were found, and missed by 0.13 eV on average (10% of the gap), and by up to 0.67. DD-r²SCAN's missed by 0.13, HISS's by 0.18 and r²SCAN's by 0.28. Differences within a host missed by 0.14 eV, which is 90% of their mean size, though those over 0.2 eV had the right sign in 93% of pairs. The only three in oxides (Ga₂O₃ and ZnO) were all about 0.4 eV too shallow (34 to 71% of their depth). HSE06's gaps of GaN and AlN are 8% too narrow, and the other hybrids' 5 to 16% too wide. Oxides' gaps may be further off.", "relaxation_energies": "Missed. 20 were too large by 0.17 eV on average (53% of the measured mean), as an offset and not a factor, and the other hybrids' were larger still. In GaN about 0.07 eV of that comes from how the measured ones are defined. Changes within a host were good to 28%, and those over 0.1 eV had the right sign in 96% of pairs. Ten phonon energies were 37% too low, largely as they leave out the ions beyond the cell.", "light": "Missed. All 16 energies were too low, by 0.45 eV on average (17%; DD-r²SCAN's missed by 12% and HISS's by 11%) and by up to 1.3 in ZnO, though changes over 0.2 eV within a host all had the right sign. Ten widths in GaN were within 11% on average, but their order was unreliable.", "cross_sections": "Missed badly. 30 of 44 got a value. The 16 that release under three times their relaxation energy were off by a median factor of 10, and by up to 10⁵. The other 14 were off by a median factor of about 6,000, and by up to 10¹⁰ or more, nearly all too low, as were all 7 at attractive centres.", "barriers": "Missed. The cross-sections' own had a value for only 11, which missed by 0.02 eV on average, or as much as their size. Of the 16 classical barriers on the curves, 8 were under 0.1 eV, and the rest were 0.12 to 2.3 eV. So a high barrier or a small cross-section here doesn't show that the real capture is slow."}, "known_error": "A random sample, of 69 levels of 25 defects, was repeated in HSE06 in a cell about twice as large, at one k-point. In gaps over 2 eV the levels moved by 0.3% of the gap on average, the relaxation energies by 1.5% of their mean and the barriers by 5% of theirs. In narrower gaps those were 1.3%, 7% and 27%, the last mostly in a few cases. Cross-sections typically moved under twofold, but at worst by over 10⁵ (in Ge). By the later, fuller set of those repeats, about one in nine distances between the minima, and one in seven Huang–Rhys factors, moved by 10% or more. Searching 26 crossings in all coordinates changed their barriers by about 20% of their mean, and lowered 5 by over 0.1 eV. In a small cell, VASP's HSE06 repeated 172 sums of the two relaxation energies to 0.3% of their mean in the wider gaps, and to 0.5% in the narrower. In one more it ended in another electronic state, and was 55% higher. A barrier that rests on an extended curve is rough. Searching 61 defects again, with three times the random moves, found a lower state at 7 of their 183 stable charges (4%).", "definitions": "Q is the mass-weighted distance along the straight line from the higher charge's minimum (x = 0) to the lower's (x = 1). A charge's relaxation energy is its energy at the other's structure above its own minimum. Its phonon energy is from the cell's curvature along Q about that minimum, and its Huang–Rhys factor counts the phonons in its relaxation. A barrier on the curves is the least classical energy at which the two states meet, with the carrier at its band's edge. Tunnelling or a crossing off the line can make a real activation energy far lower, and a repulsive centre's field adds to it. Marcus's is (released − λ)²/4λ, for the mean relaxation energy λ, where the two are within twofold. A capture is inverted if it releases more than the final charge's relaxation energy. Light's energies are vertical ones, between the level and that band's edge. They're given where they lie in the gap and both charges keep the carrier on the defect, and don't show that it glows. A width is at half height, for a Gaussian. It takes one vibration along the line for all those in the cell, and so is narrower than they would give wherever soft and stiff ones both take part. A cross-section is for direct capture by many phonons alone, into one final structure, and is the coefficient over √(3kT/m), with the density-of-states mass. It leaves out capture through excited or hydrogen-like states, other vibrations, Auger capture and light, so a real one can be far larger. The carrier is taken to be in its band, though many oxides trap holes by themselves. A host's atom between the sites, with an empty site beside it, has sometimes just swung aside by about 1 Å, with its bonds whole. A small v is a vacancy.", "notes_with_values_in_HSE06_unless_they_name_another_method": ["In this host HSE06 traps a hole with no defect, about 0.11 eV from its band's edge. So a defect binds one only by as much as its level is deeper than that.", "Some of these results are doubtful; see the notes after them."], "band_gap_eV": {"HSE06": 5.72, "DD-r²SCAN": 6.58, "HISS": 6.58, "r²SCAN": 4.59}, "level_above_valence_band_eV": {"HSE06": 0.09, "DD-r²SCAN": 0.56, "HISS": 0.59}, "distance_between_the_minima_u½Å": {"HSE06": 3.24, "DD-r²SCAN": 3.5, "HISS": 3.7}, "longest_move_of_an_atom_Å": {"HSE06": 0.14, "DD-r²SCAN": 0.16, "HISS": 0.16}, "part_of_each_relaxation_energy_from_ions_beyond_the_cell_eV": 0.28, "states": [{"charge": 2, "net_spin_μB": 1, "structure_in_HSE06": "One Sc lies on a 7-fold site of Hf, with 7 O at 2.04 to 2.27 Å. One Sn lies on a 7-fold site of Hf, with 7 O at 2.01 to 2.36 Å. Those two atoms are 3.60 Å apart.", "relaxation_is_a_rough_one_from_an_extended_curve_in": "HSE06, DD-r²SCAN and HISS", "relaxation_energy_eV": {"HSE06": 0.88, "DD-r²SCAN": 1.16, "HISS": 1.29}, "phonon_energy_meV": {"HSE06": 24, "DD-r²SCAN": 25, "HISS": 26}, "Huang_Rhys_factor": {"HSE06": 29.0, "DD-r²SCAN": 38.0, "HISS": 42.0}}, {"charge": 1, "net_spin_μB": 2, "structure_in_HSE06": "One Sc lies on a 7-fold site of Hf, with 7 O at 2.05 to 2.26 Å. One Sn lies on a 7-fold site of Hf, with 7 O at 2.04 to 2.27 Å. Those two atoms are 3.54 Å apart.", "relaxation_energy_eV": {"HSE06": 1.21, "DD-r²SCAN": 1.35, "HISS": 1.46}, "phonon_energy_meV": {"HSE06": 28, "DD-r²SCAN": 28, "HISS": 28}, "Huang_Rhys_factor": {"HSE06": 36.0, "DD-r²SCAN": 42.0, "HISS": 46.0}}], "electron_capture": {"reaction": "Sc_Hf–Sn_Hf(+2) + e⁻ → Sc_Hf–Sn_Hf(+1)", "centre": "attractive", "energy_released_eV": {"HSE06": 5.63, "DD-r²SCAN": 6.02, "HISS": 5.99}, "barrier_rests_on_an_extended_curve_in": "HSE06, DD-r²SCAN and HISS", "barrier_on_the_curves_eV": {"HSE06": "over 2.5", "DD-r²SCAN": "over 2.5", "HISS": "over 2.5"}, "Marcus's_barrier_eV": {"HSE06": "over 2.5", "DD-r²SCAN": "over 2.5", "HISS": "over 2.5"}, "emitted_light_eV": {"HSE06": 4.42, "DD-r²SCAN": 4.67, "HISS": 4.53}, "its_width_at_0_K_eV": {"HSE06": 0.53, "DD-r²SCAN": 0.54, "HISS": 0.55}, "doubts_on_the_cross_section": "In HSE06 the capture releases over three times its relaxation energy, where one vibration gives far too little, and other routes usually take over. An attractive centre often captures much faster through its hydrogen-like states.", "direct_multiphonon_cross_section_at_300_K_cm²": {"HSE06": "under 1e-24", "DD-r²SCAN": "under 1e-24", "HISS": "under 1e-24"}, "in_HSE06": {"coupling_eV_per_u½Å": 0.01, "coupling_taken_at": "Sc_Hf–Sn_Hf(+2)", "Sommerfeld_factor_at_300_K": 21.0}}, "hole_capture": {"reaction": "Sc_Hf–Sn_Hf(+1) + h⁺ → Sc_Hf–Sn_Hf(+2)", "centre": "repulsive", "energy_released_eV": {"HSE06": 0.09, "DD-r²SCAN": 0.56, "HISS": 0.59}, "barrier_rests_on_an_extended_curve_in": "HSE06 and DD-r²SCAN", "barrier_on_the_curves_eV": {"DD-r²SCAN": 0.08}, "Marcus's_barrier_eV": {"HSE06": 0.22, "DD-r²SCAN": 0.1, "HISS": 0.11}, "absorbed_light_that_frees_the_carrier_eV": {"HSE06": 1.3, "DD-r²SCAN": 1.91, "HISS": 2.05}, "direct_multiphonon_cross_section_at_300_K_cm²": {"HSE06": 1.3e-19, "DD-r²SCAN": 1.5e-17, "HISS": 6e-18}, "its_range_among_the_hybrids_in_decades": 2.1, "in_HSE06": {"coupling_eV_per_u½Å": 0.078, "coupling_taken_at": "Sc_Hf–Sn_Hf(+2)", "Sommerfeld_factor_at_300_K": 0.0014, "coefficient_at_300_K_cm³_per_s": 8.8e-13, "cross_section_cm²": {"150 K": 1.7e-22, "450 K": 2.3e-18}, "its_activation_energy_near_300_K_eV": 0.21}}, "agreement_between_methods": {"the_level_lies": {"in the gap's lower half": "HSE06, DD-r²SCAN and HISS"}, "the_lower_barrier_on_the_curves_is": {"the hole's": "HSE06, DD-r²SCAN and HISS"}, "the_electron's_capture_is": {"inverted": "HSE06, DD-r²SCAN and HISS"}, "the_hole's_capture_is": {"not inverted": "HSE06, DD-r²SCAN and HISS"}, "range_of_λ_among_the_hybrids_as_percent_of_its_mean": 27}, "atoms_in_HSE06": {"orbital_that_takes_the_carrier": "By Löwdin's projections at x = 0.5 and one k-point, which can make like atoms differ, it has 48% on O15 (mostly p), 8% on O17 (mostly p), 7% on O14 (mostly p), 7% on O18 (mostly p) and 6% on O13 (mostly p), and 74% on the half of the atoms that is furthest from the defect.", "bonds_and_near_distances_that_change_most_Å_from_+2_to_+1": ["Hf1–O15 2.198 → 2.054", "Hf1–O7 2.090 → 2.217", "O15–Hf2 2.252 → 2.130", "O15–Hf3 2.145 → 2.049", "O7–Sn1 2.363 → 2.272", "O16–Hf3 2.167 → 2.249"], "columns": "atom | place at x = 0, in Å from the defect's middle | move to x = 1, in Å | moments at x = 0 and 1, in μB | Bader charges likewise", "nearest_atoms": ["Sc1 | 0.16 -1.14 -1.38 | -0.02 0.00 0.03 | 0.00 0.00 | 2.17 2.17", "Sn1 | -0.16 1.14 1.38 | -0.04 -0.04 -0.02 | 0.01 0.01 | 2.63 2.63", "O1 | 1.60 2.10 1.61 | -0.02 -0.03 -0.02 | 0.01 0.01 | -1.34 -1.34", "O2 | 1.48 0.29 -1.97 | -0.01 -0.01 0.02 | 0.12 0.13 | -1.30 -1.30", "O3 | -0.80 2.46 -0.07 | 0.00 0.02 0.00 | 0.00 0.00 | -1.37 -1.38", "O4 | -0.39 -2.64 -2.75 | 0.00 0.00 0.01 | 0.00 0.00 | -1.40 -1.40", "O5 | 0.65 0.29 3.13 | -0.01 -0.01 -0.01 | 0.04 0.04 | -1.33 -1.33", "O6 | -1.22 2.58 2.53 | -0.01 -0.02 0.00 | 0.00 0.00 | -1.39 -1.39", "O7 | -1.30 -0.03 -0.32 | 0.01 0.02 0.03 | 0.00 0.00 | -1.38 -1.39", "O8 | -1.67 -0.05 2.27 | -0.04 -0.03 0.02 | 0.00 0.00 | -1.38 -1.39", "O9 | 1.09 -0.39 0.54 | 0.01 -0.02 0.01 | 0.77 0.77 | -0.83 -0.83", "O10 | 1.96 -2.27 -0.98 | 0.00 0.00 -0.01 | 0.77 0.77 | -0.84 -0.85", "O11 | -0.88 -0.09 -2.96 | -0.01 0.00 0.01 | 0.00 0.00 | -1.40 -1.40", "O12 | -0.78 -2.70 -0.11 | -0.02 -0.01 0.01 | 0.02 0.02 | -1.39 -1.40", "Hf1 | -2.27 -1.49 0.82 | -0.09 -0.09 0.05 | 0.00 0.00 | 2.78 2.78", "O13 | -3.10 -2.26 -0.98 | 0.01 0.03 -0.04 | -0.03 0.00 | -1.34 -1.36", "O14 | -4.08 -0.56 0.64 | 0.00 0.05 -0.04 | -0.05 0.00 | -1.33 -1.36", "O15 | -3.60 -3.06 1.58 | 0.07 -0.03 0.02 | -0.73 0.00 | -0.87 -1.36", "O16 | -6.41 -5.24 -0.30 | 0.02 0.02 -0.01 | 0.00 0.00 | -1.40 -1.41", "O17 | -4.04 -5.59 0.58 | -0.03 -0.09 0.01 | -0.06 0.00 | -1.33 -1.36", "O18 | -3.95 -2.27 4.16 | -0.01 0.00 0.07 | -0.05 0.00 | -1.33 -1.36", "Hf2 | -2.77 -3.80 3.54 | -0.02 0.05 -0.05 | 0.00 0.00 | 2.78 2.78", "Hf3 | -5.38 -4.24 1.32 | 0.13 0.06 0.01 | 0.00 0.00 | 2.76 2.77"]}, "curves_in_HSE06": {"columns": "x | Q in u½Å | the cell's energy in eV above its own minimum, of Sc_Hf–Sn_Hf(+2) | of Sc_Hf–Sn_Hf(+1). Brackets mark a point that the curve leaves out, as one charge's electrons are changing their state there or before it, and a dash one that wasn't obtained.", "points": ["-1.78 | -5.76 | 2.606 | (3.583)", "-1.32 | -4.27 | 1.405 | (2.428)", "-0.88 | -2.85 | 0.610 | (1.676)", "-0.47 | -1.53 | 0.170 | (1.277)", "0.00 | 0.00 | 0.000 | 0.929", "0.25 | 0.81 | 0.041 | 0.531", "0.50 | 1.62 | 0.143 | 0.240", "0.75 | 2.43 | (0.232) | 0.061", "1.00 | 3.24 | (0.258) | 0.000", "1.38 | 4.48 | (0.409) | 0.148", "1.76 | 5.72 | (0.850) | 0.611", "2.14 | 6.95 | (1.622) | 1.413", "2.53 | 8.20 | (2.792) | 2.616"]}, "host_crystal": {"primitive_cell_Å": ["5.1136 0.0000 -0.0068", "0.0000 5.1816 0.0000", "-0.8647 0.0000 5.2237"], "supercell_matrix": [[-1, 2, -1], [1, 2, 1], [2, -1, -1]], "nearest_image_Å": 12.4, "means_over_directions_in_r²SCAN": {"optical_permittivity": 4.55, "static_permittivity": 17.6, "mean_longitudinal_optical_phonon_meV": 83}, "masses_of_one_band_and_valley_in_HSE06": {"electron": {"density_of_states": 1.6, "harmonic_mean": 1.3}, "hole": {"density_of_states": 3.1, "harmonic_mean": 2.7}}}, "notes_on_the_results": {"notes_with_values_in_HSE06_unless_they_name_another_method": ["Sc_Hf–Sn_Hf(+2) has opposed moments, and may be a broken-symmetry stand-in for its true spin state.", "When the search's Sc_Hf–Sn_Hf(+1), which is 0.16 eV above the lowest, was given a hole, it relaxed to a state 0.17 eV above the lowest Sc_Hf–Sn_Hf(+2).", "In HSE06, DD-r²SCAN and HISS Sc_Hf–Sn_Hf(+1) changes its electronic state on the way to the conduction band, probably as its remaining hole hops to the carrier's atom. Its curve is extended from before that change.", "In r²SCAN a carrier spread over the cell on relaxing, so there are no values.", "With no defect, this host traps two holes in HSE06 as an O–O bond, and this level is little deeper than that, if at all. "]}, "run_times": ["HSE06 relaxation and search for lower electronic states in our DFT code, 4 runs (144 atoms): 50 to 75 s each on one H100.", "HSE06 in our DFT code: both charges' relaxations, the points of both curves, and the searches for lower electronic states (144 atoms): 382 s on one H100.", "HSE06 relaxation of the perfect supercell, and band edges in the primitive cell, in our DFT code (144 atoms): 19 s on one H200.", "HSE06 electron–phonon couplings with the band edges in our DFT code (144 atoms): 133 s on one H100.", "DD-r²SCAN in our DFT code: both charges' relaxations, the points of both curves, and the searches for lower electronic states (144 atoms): 519 s on one H100.", "DD-r²SCAN relaxation of the perfect supercell, and band edges in the primitive cell, in our DFT code (144 atoms): 17 s on one H200.", "HISS in our DFT code: both charges' relaxations, the points of both curves, and the searches for lower electronic states (144 atoms): 496 s on one H100.", "HISS relaxation of the perfect supercell, and band edges in the primitive cell, in our DFT code (144 atoms): 49 s on one H200.", "r²SCAN in our DFT code: both charges' relaxations, the points of both curves, and the searches for lower electronic states (144 atoms): 2,059 s on 32 vCPUs (AMD EPYC 9755).", "r²SCAN relaxation of the perfect supercell, and band edges in the primitive cell, in our DFT code (144 atoms): 20 s on 32 vCPUs (AMD EPYC)."]}